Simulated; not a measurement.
{"formula": "NaTeF5", "space_group": "Pnma", "property": "lattice thermal conductivity", "of": {"temperature_K": 300}, "method": {"name": "the phonons' Boltzmann equation by relaxation times, with three-phonon and isotope scattering, and wave-like tunnelling between branches, on forces from r²SCAN", "program": "The DFT code and phono3py 4.13, with our own scripts for the force constants", "known_error": "In our tests near 300 K, some in PBEsol, crystals that were too anharmonic for this method or had imaginary modes came out at 0.3 to 4 times the measured value."}, "notes": ["An element's sites are numbered in the order in which the structure lists them.", "Wavevectors q are in the reciprocal axes of the conventional cell.", "The values leave out spin–orbit coupling.", "The remaining notes are on the crystal's structure and ground state.", "The gap of a halide in r²SCAN is typically 25 to 35% too narrow, by our tests.", "With spin–orbit coupling a gap in r²SCAN is usually too narrow, so it needn't be nearer the real one than the gap without."], "caution": "Some of these results are doubtful; see the notes after them.", "values": {"conductivity_W_per_m_K": null}, "structure": {"cell": {"a": 10.177, "b": 5.88, "c": 7.123}, "sites": [["Na", "4c", 0.0022, 0.25, 0.1802], ["Te", "4c", 0.2355, 0.25, 0.6502], ["F", "4c", 0.1928, 0.25, 0.39], ["F", "8d", 0.0991, 0.0167, 0.645], ["F", "8d", 0.1351, 0.5236, 0.0486]], "relaxed_in": "r²SCAN", "starting_structure": "a measured one from the Crystallography Open Database"}, "ground_state": {"method": "r²SCAN", "program": "dft", "energy_above_hull_meV_per_atom": 0, "magnetic_order": "none"}, "notes_on_the_results": {"notes": ["The conductivity isn't settled, since the fitted force constants give imaginary phonons, among them one of 15i cm⁻¹ at q = (1/3, 0, 0) (in the Brillouin zone of Pnma), with 77% of its kinetic energy on F (63% on F2 and 13% on F3) and 21% on Te, so the crystal may be unstable at 0 K in this method, though the error from the fit or the k-points can be as large in a soft mode.", "With the imaginary modes simply left out, phono3py gives 0.63 W/(m K) at 300 K, as a mean over directions, with principal values from 0.38 to 0.80. That is by relaxation times and tunnelling, and without four-phonon scattering. It may be far off, and counts as no value. In our test in DFT, five real crystals with modes of up to 110i cm⁻¹ came out at 0.3 to 1.9 times their measured conductivities.", "Its harmonic spectrum, by frozen waves, leaves it unsettled whether any mode is imaginary. The lowest came out at 9i cm⁻¹ at q = (1/3, 0, 0)."]}, "run_times": {"this_property": ["Drawing of randomly displaced supercells: 2 s on 4 vCPUs (AMD EPYC).", "r²SCAN single point, 50 runs: from 8 s (84 atoms, 3 k-points) to 34 s (140 atoms, 6 k-points) on 16 vCPUs (AMD EPYC), summing to 13 min.", "r²SCAN single point, 4 runs (84 atoms, 2 k-points): 17 to 18 s each on 4 vCPUs (AMD EPYC), summing to 70 s.", "r²SCAN DFPT permittivity and Born charges with their ground state (28 atoms, 24 k-points, further k-points of its own for the field's response): 15 s on 16 vCPUs (AMD EPYC).", "phono3py, harmonic phonons, after a fit of force constants to given forces (28 atoms, 175 q-points): 2.2 min on 16 vCPUs (AMD EPYC).", "phono3py, phonon Boltzmann transport by relaxation times with three-phonon scattering, after a fit of force constants to given forces (28 atoms, 175 q-points): 4.3 min on 16 vCPUs (AMD EPYC).", "Together these used 5.3 vCPU-hours."]}}